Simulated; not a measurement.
{"formula": "CoP3", "space_group": "Im-3", "property": "point defect", "of": {"defect": "Se on P's site"}, "method": {"name": "r²SCAN supercell at one k-point, searched from several starting structures in PBEsol, corrected for its size, and set against HSE06's band edges", "program": "VASP 6.6.1, with our DFT code for the band edges and the permittivity, and pydefect 0.10.1 for the correction", "known_error": "Twenty donors' levels were 0.15 eV from measured ones on average, but the seven deeper than 0.1 eV were 0.4 off and the worst 1.4; formation energies were 0.5 eV off for Schottky and Frenkel pairs, nearly all in halides, and a like calculation of neutral oxygen vacancies was 0.8 eV off; those tests had no host whose gap r²SCAN closes."}, "caution": "Some of these results are doubtful; see the notes after them.", "structure": {"cell": {"a": 7.69}, "sites": [["Co", "8c", 0.25, 0.25, 0.25], ["P", "24g", 0, 0.1455, 0.3478]], "relaxed_in": "r²SCAN", "starting_structure": "a measured one from the Crystallography Open Database"}, "values": {"host_band_gap_eV": 0.19, "stable_charges": [1, -1], "further_charges_may_be_stable": true, "transition_levels": [{"charges": "+1/-1", "above_valence_band_eV": 0.12, "below_conduction_band_eV": 0.07}], "formation_energy_with_fermi_level_at_valence_band_top_eV": {"+1": 1.07, "-1": 1.3}, "formation_energy_with_fermi_level_in_mid_gap_eV": 1.16, "growth_for_these_energies": {"favours_the_defect": "most", "chemical_potentials_from_elements_at_0_K_eV": {"Se": 0.0, "P": -0.31}, "in_equilibrium_with": ["elemental Se", "solid CoPSe from the Materials Project"]}}, "ground_state": {"method": "r²SCAN", "program": "our DFT code", "energy_above_hull_meV_per_atom": 0, "magnetic_order": "none"}, "notes_on_the_results": {"notes": ["Charges from +1 to −1 were calculated, in a supercell of 64 atoms whose images lie 10.9 Å apart. There, at one mean-value k-point, away from Γ, VASP relaxed eleven defect structures with PBEsol, and then, with r²SCAN, the best at each charge that the defect held. A relaxation stops, often at its first step in the second functional, once it is predicted to gain under 4 meV more in the first or 8 meV in the second, and that gain is counted. One that runs out of steps may have up to 50 meV left. The size correction (after Kumagai and Oba) uses a static permittivity of 16.8, from our DFT code's perturbation theory with r²SCAN. That functional gives this crystal next to no gap, so the permittivity is a rough one, from a coarse k-mesh that avoids the points of high symmetry, and with the response to a field in HSE06.", "Aligned by the mean electrostatic potential, HSE06's valence-band top lies 0.15 eV below r²SCAN's, and its conduction-band bottom 0.14 eV above r²SCAN's, whose bands overlap by 0.10 eV with the supercell's settings. Since its bands meet or nearly do, r²SCAN's edges needn't be the same states as HSE06's, so whatever rests on them is rough. Unless it is said below, a deep level stays put while those edges move, so its depth changes by that edge's shift.", "The level (+1/−1) takes more than one electron at once, but there the charge 0 lies 0.04 eV higher by a hydrogen-like estimate, so near that a negative U isn't shown.", "At a charge of +1, it has 2 Co at 2.26 Å and 2 P at 2.33 to 2.48 Å, where P had 2 Co at 2.22 Å and 2 P at 2.24 to 2.34 Å. At a charge of −1, it has 1 P at 2.26 Å and 2 Co at 2.28 Å, where P had 2 Co at 2.22 Å and 2 P at 2.24 to 2.34 Å (of which 1 P is now 3.24 Å away), and one P atom has moved 0.9 Å away from the defect's site.", "At a charge of −1 the extra electrons spread widely from each of the search's usual starting structures that settled in PBEsol, whose conduction band lies too low. So four distorted starting structures were relaxed again at a k-point where that band lies 0.24 eV higher. The lowest structure that kept those electrons localised was relaxed in r²SCAN at the usual k-point, and kept them there too.", "The level (+1/−1) lies so near the conduction-band bottom that the charge −1 may not be stable. Only the nearest neighbours are listed, so longer bonds may be left out. HSE06 may make the gap of a non-magnetic compound of Co far too wide, as it does pyrite's by over 1 eV, so levels may lie nearer one edge or both than is given. The edges' error also passes into the formation energies of charged states, and of those with a shallow or localised carrier.", "The remaining notes are on the crystal's structure and ground state.", "The ground state's bands, in r²SCAN, touch or overlap only slightly, and that functional can close a real gap."]}, "run_times": {"this_property": ["Our DFT code, r²SCAN single point (16 atoms, 4×4×4 k-mesh): 7 s on 4 vCPUs (AMD EPYC).", "Our DFT code, HSE06 single point with band energies, 2 runs (16 atoms, 4×4×4 k-mesh): 35 s (bands at 1 k-point) and 47 s (bands at 2 k-points) on 16 vCPUs (AMD EPYC).", "Our DFT code, r²SCAN single point with band energies (16 atoms, 5×5×5 k-mesh, bands at 4 k-points): 6 s on 4 vCPUs (AMD EPYC).", "Our DFT code, r²SCAN DFPT permittivity and Born charges with their ground state (16 atoms, 32 k-points): 5.9 min on 4 vCPUs (AMD EPYC).", "Our DFT code, HSE06 DFPT permittivity and Born charges with their ground state (16 atoms, 32 k-points): 19 min on 16 vCPUs (AMD EPYC).", "Our DFT code, r²SCAN DFPT Γ-point phonons with their ground state (16 atoms, 32 k-points): 17 min on 16 vCPUs (AMD EPYC).", "pydefect, finite-size charge corrections, 11 runs: 2 to 3 s each on 4 vCPUs, summing to 30 s.", "Its runs, timed or not, include those on the perfect crystal, and any on an element, but not those behind its hull of competing phases."]}}